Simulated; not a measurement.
{"formula": "Ba2Zn5Sn", "space_group": "Cmcm", "property": "Mössbauer parameters", "of": {"nucleus": "119Sn"}, "method": {"name": "r²SCAN", "program": "dft", "known_error": "In our tests its isomer shifts missed 27 measured ones by 0.12 mm/s on average, and its splittings were typically a quarter off, and too large for tin(II)."}, "notes": ["The parameters are for atoms at rest. Velocities are for the γ ray of 23.87 keV. The splitting has the sign of eQVzz, for the excited level's tabulated quadrupole moment Q of −132 mb (Stone, IAEA, INDC(NDS)-0833, 2021).", "The hyperfine field rests on the calculated magnetic order, leaves out its orbital and dipolar parts, and isn't given as a value. At Sb in Pd₂MnSb it was 15% too large (Phys. Rev. C 13, OSTI 7362589).", "The isomer shift is against CaSnO₃ or SnO₂, from the density at the nucleus by a straight line that is fitted to the measured shifts of 27 sites. How well it ranks similar crystals hasn't been tested.", "Spin–orbit coupling is left out, which can move the gradients at and beside Sn. In our tests it moved some heavy elements' by next to nothing, and Bi's in Bi₂Se₃ by over half.", "The gradients are those of the magnetic state, whose order, uneven filling of the orbitals or slight distortion can give a site a gradient or an asymmetry that the structure's symmetry forbids."], "caution": "The crystal's structure or ground state is in some doubt; see the notes after the results.", "values": {"sites": {"Sn": {"isomer_shift_mm_per_s": 1.98, "quadrupole_splitting_mm_per_s": 0.83, "Vzz_1e21_V_per_m2": -9.88, "asymmetry": 0.27, "Vzz_axis": "along a", "contact_hyperfine_field_T": null}}}, "structure": {"cell": {"a": 4.888, "b": 17.349, "c": 9.409}, "sites": [["Ba", "4a", 0, 0, 0], ["Ba", "4c", 0, 0.2107, 0.25], ["Zn", "4c", 0, 0.4039, 0.25], ["Zn", "8f", 0, 0.1848, 0.6102], ["Zn", "8f", 0, 0.3461, 0.5059], ["Sn", "4c", 0, 0.5636, 0.25]], "relaxed_in": "r²SCAN", "starting_structure": "a guess, made by putting other elements into a structure that a learned potential had relaxed, and scaling its cell"}, "ground_state": {"method": "r²SCAN", "program": "dft", "energy_above_hull_meV_per_atom": 114, "magnetic_order": "ferromagnetic", "kind_of_order_is_decided_in_this_method": false}, "notes_on_the_results": {"notes": ["At Sn the calculation gives a contact hyperfine field of +0.9 T, counted as positive along the crystal's net spin moment.", "By Löwdin's projections, Sn's valence shell holds 1.49 s and 3.48 p electrons, of which the p orbital along the axis of Vzz holds 1.17 electrons, and the two across it 1.16 each on average. These counts move charge from anions to cations, so they compare only between sites with like neighbours, and to about 0.03 electron. In our tests an imbalance of under 0.2 electron followed the gradient poorly. In a few test crystals an s electron was worth about +3.6 mm/s of shift, and a p electron −0.4.", "The remaining notes are on the crystal's structure and ground state.", "The magnetic order is undecided, since no order with opposed spins was tried. DFT often gives a metal weak moments that the real one lacks, so this one's may not be real."]}, "run_times": {"this_property": ["r²SCAN single point with electric field gradients, 2 runs (16 atoms, spin-polarised): 44 s (240 k-points) and 91 s (540 k-points) on 16 vCPUs.", "r²SCAN single point (16 atoms, 240 k-points, spin-polarised): 53 s on 16 vCPUs (AMD EPYC).", "Together these used 50 vCPU-minutes."]}}